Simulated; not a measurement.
{"formula": "Y3Ir3Zn", "space_group": "Cmcm", "property": "Mössbauer parameters", "of": {"nucleus": "193Ir"}, "method": {"name": "r²SCAN", "program": "dft", "known_error": "These runs use's own PAW data, which differ from the ground state's."}, "notes": ["Spin–orbit coupling is left out, which can move the gradients at and beside Ir. In our tests it moved some heavy elements' by next to nothing, and Bi's in Bi₂Se₃ by over half."], "structure": {"cell": {"a": 4.148, "b": 10.144, "c": 13.656}, "sites": [["Y", "4c", 0, 0.0164, 0.25], ["Y", "8f", 0, 0.3002, 0.1037], ["Ir", "4c", 0, 0.734, 0.25], ["Ir", "8f", 0, 0.4094, 0.5903], ["Zn", "4a", 0, 0, 0]], "relaxed_in": "r²SCAN", "starting_structure": "a calculated one from the Alexandria database"}, "values": {"sites": {"Ir1": {"isomer_shift_mm_per_s": 2.03, "quadrupole_splitting_mm_per_s": -4.96, "Vzz_1e21_V_per_m2": -31.9, "asymmetry": 0.22, "Vzz_axis": "along c"}, "Ir2": {"isomer_shift_mm_per_s": 1.45, "quadrupole_splitting_mm_per_s": -4.99, "Vzz_1e21_V_per_m2": -29.6, "asymmetry": 0.77, "Vzz_axis": "towards a neighbouring Ir"}}, "mean_isomer_shift_mm_per_s": 1.64}, "ground_state": {"method": "r²SCAN", "program": "dft", "energy_above_hull_meV_per_atom": 12, "magnetic_order": "none"}, "notes_on_the_results": {"notes": ["The parameters are for atoms at rest. Velocities are for the γ ray of 73 keV. The splitting has the sign of eQVzz, for the ground level's tabulated quadrupole moment Q of +751 mb (Stone, IAEA, INDC(NDS)-0833, 2021). A site's number counts its element's sites in the structure's order.", "By Löwdin's projections in the DFT code, Ir1's d orbitals hold 8.14 electrons, and dxy + dx²−y² − (dxz + dyz)/2 − dz² is +0.12, with z along the axis of Vzz; Ir2's d orbitals hold 8.28 electrons, and dxy + dx²−y² − (dxz + dyz)/2 − dz² is +0.14, with z along the axis of Vzz. These counts move charge from anions to cations, so they compare only between sites with like neighbours, and to about 0.03 electron. A positive imbalance makes Vzz more positive, but uneven p orbitals, which aren't counted, often outweigh it.", "The isomer shift is against Ir metal, from the density at the nucleus by a straight line that is fitted to the measured shifts of 7 sites. So few sites make the known error itself unsure, and five of them are complex ions, which we calculated in salts of our own choice."]}, "run_times": {"this_property": ["r²SCAN single point with electric field gradients (14 atoms, 768 k-points): 3.6 min on 4 vCPUs (Intel Xeon).", "r²SCAN single point with electric field gradients on a coarser k-mesh as a check (14 atoms, 324 k-points): 46 s on 4 vCPUs (Intel Xeon).", "r²SCAN single point (14 atoms, 324 k-points): 19 s on 16 vCPUs (AMD EPYC).", "Together these used 22 vCPU-minutes."]}}